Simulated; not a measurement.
{"formula": "Ga3AlAs4", "space_group": "P-43m", "property": "point defect", "of": {"defect": "Tm on Ga's site"}, "method": {"name": "HSE06 supercell at one k-point, with the atoms relaxed from where r²SCAN left them after a search in PBEsol, and corrected for its size, with r²SCAN's changes of energy in a larger supercell of 96 atoms, with the 4f electrons of Tm held in the core, as many as Tm³⁺ has", "program": "VASP 6.6.1, with our DFT code for the band gap and the permittivities, and pydefect 0.10.1 for the correction", "known_error": "This sort of defect wasn't checked systematically, but donors' levels deeper than 0.1 eV were 0.3 eV from measured ones on average, and anion vacancies' 0.5 eV; any level at which the 4f shell of Tm gains or loses an electron is missing, and so is any charge that needs one; those tests had no larger supercell and no relaxation in the hybrid."}, "notes": ["The 4f electrons of Tm are held in the core, so any band edge, level or trapping that they would bring is left out.", "An electron that might trap itself beside it wasn't sought. Only the nearest neighbours are listed, so longer bonds may be left out.", "The remaining notes are on the crystal's structure and ground state.", "The gap in r²SCAN is typically 20 to 30% too narrow, by our tests."], "values": {"host_band_gap_eV": 1.66, "stable_charges": [0], "transition_levels": []}, "structure": {"cell": {"a": 5.671}, "sites": [["Ga", "3c", 0, 0.5, 0.5], ["Al", "1a", 0, 0, 0], ["As", "4e", 0.2498, 0.2498, 0.2498]], "relaxed_in": "r²SCAN", "starting_structure": "an ordered model of a disordered alloy, made by putting other elements into a structure from the Materials Project or the Crystallography Open Database and relaxing it with the learned potential PET-OMat"}, "ground_state": {"method": "r²SCAN", "program": "our DFT code", "energy_above_hull_meV_per_atom": 3, "magnetic_order": "none"}, "notes_on_the_results": {"notes": ["Charges from +2 to −2 were calculated, in a supercell of 48 atoms whose images lie 9.8 Å apart. There, at one mean-value k-point, away from Γ, VASP relaxed 16 defect structures with PBEsol, and then, with r²SCAN, the best at each charge that the defect held. A relaxation stops, often at its first step in the second functional, once it is predicted to gain under 4 meV more in the first or 8 meV in the second, and that gain is counted. One that runs out of steps may have up to 50 meV left. The size correction (after Kumagai and Oba) uses a static permittivity of 12.6.", "VASP then relaxed the perfect cell and five of the defect's structures in HSE06, on the same lattice. The perfect cell's atoms hardly moved. The valence-band top is the perfect cell's highest level, moved by r²SCAN's step from its k-point to the true top, and the gap of 1.7 eV is HSE06's by our DFT code.", "With r²SCAN, VASP also relaxed the states that are stable or nearly so in a larger supercell, of 96 atoms whose images lie 13.9 Å apart, and corrected them likewise. That changed their energies by +0.02 eV at 0. HSE06 wasn't run in that cell, and its energies at those charges are given the same changes.", "The defect is neutral at every Fermi level, with no level found in the gap. No positive state was found to be stable in the gap (though the crossing (+1/0) lies only 0.43 eV inside the valence band). No negative state was found to be stable in the gap.", "Counting from the valence-band top, the study from r²SCAN's energies, in the same gap, has no level in the gap.", "At a charge of 0, it has 4 As at 2.68 Å, where Ga had 4 As at 2.46 Å.", "The defect's own relaxation in HSE06 gained 0.01 eV at +2, 0.01 eV at +1, 0.00 eV at 0, 0.00 eV at −1 and 0.01 eV at −2."]}, "run_times": {"this_property": ["Our DFT code, r²SCAN single point (8 atoms, 54 k-points): 5 s on 4 vCPUs (AMD EPYC).", "Our DFT code, HSE06 single point with band energies (8 atoms, 5×5×5 k-mesh, bands at 1 k-point): 34 s on 16 vCPUs (AMD EPYC).", "Our DFT code, r²SCAN single point with band energies (8 atoms, 5×5×5 k-mesh, bands at 4 k-points): 5 s on 4 vCPUs (AMD EPYC).", "Our DFT code, r²SCAN DFPT Γ-point phonons, permittivity and Born charges with their ground state (8 atoms, 128 k-points, 432-point k-mesh for the density and further k-points of its own for the field's response): 35 s on 16 vCPUs (AMD EPYC).", "pydefect, finite-size charge corrections, 23 runs: 2 to 3 s each on 4 vCPUs (AMD EPYC), summing to 48 s.", "Its runs, timed or not, include those on the perfect crystal, and the semilocal search for the defect's structures."]}}